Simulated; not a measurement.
{"formula": "KBr2F", "space_group": "P4/mmm", "property": "electric field gradients and quadrupole couplings", "method": {"name": "r²SCAN+rVV10", "program": "dft", "known_error": "In our tests on 74 crystals, 83 quadrupole couplings of various elements lay typically 10% from the measured ones, and within 25% four times in five, though small ones can be far off."}, "notes": ["The gradients are for atoms at rest. Vzz is the tensor's principal value of largest size. A coupling is the size of eQVzz/h, for the isotope's tabulated quadrupole moment Q (Stone, IAEA, INDC(NDS)-0833, 2021).", "The remaining notes are on the crystal's structure and ground state.", "The gap of a halide in r²SCAN+rVV10 is typically 25 to 35% too narrow, by our tests."], "values": {"sites": {"K": {"Vzz_1e21_V_per_m2": 2.74, "asymmetry": 0.0, "isotope": "39K", "quadrupole_coupling_size_MHz": 4.0, "highest_NQR_line_MHz": 2.0}, "Br": {"Vzz_1e21_V_per_m2": 100, "asymmetry": 0.0, "Vzz_axis": "along c (along its bonds to Br and F)", "isotope": "79Br", "quadrupole_coupling_size_MHz": 749, "highest_NQR_line_MHz": 374}, "F": {"Vzz_1e21_V_per_m2": 7.13, "asymmetry": 0.0}}}, "structure": {"cell": {"a": 3.808, "c": 7.314}, "sites": [["K", "1a", 0, 0, 0], ["Br", "2h", 0.5, 0.5, 0.3393], ["F", "1c", 0.5, 0.5, 0]], "relaxed_in": "r²SCAN+rVV10", "starting_structure": "a calculated one, made by putting other elements into a structure from the Materials Project or the Crystallography Open Database and relaxing it with the learned potential PET-OMat"}, "ground_state": {"method": "r²SCAN+rVV10", "program": "dft", "energy_above_hull_meV_per_atom": 25, "magnetic_order": "none"}, "notes_on_the_results": {"notes": ["By Löwdin's projections, Br's p orbital along the axis of Vzz holds 1.10 electrons, and the two across it 1.98 each on average. These counts move charge from anions to cations, so they compare only between sites with like neighbours, and to about 0.03 electron. In our tests such counts followed large changes of a gradient, but not always those of about 10%."]}, "run_times": {"this_property": ["r²SCAN+rVV10 single point with electric field gradients (4 atoms, 384 k-points): 10 s on 4 vCPUs (Intel Xeon).", "r²SCAN+rVV10 single point (4 atoms, 384 k-points): 3 s on 4 vCPUs (AMD EPYC).", "Together these used 52 vCPU-seconds."]}}